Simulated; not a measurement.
{"formula": "Fe2ZrSi", "space_group": "Fm-3m", "property": "Bader charges", "method": {"name": "r²SCAN, with Bader's analysis of the density", "program": "our DFT code", "known_error": "In our tests on over 100 crystals, our DFT code's and VASP's mean charges of an element differed by 0.01 e in the median, and by about 0.3 e at most, in perchlorates, where our DFT code's match a calculation with all the electrons."}, "notes": ["A Bader charge is not an oxidation state: in a salt it's usually smaller, and in an alloy it also counts how the atoms share the space.", "Our own script averages the atoms' charges, and gives any maximum of the density on a bond between two like atoms of a non-metal or metalloid to those atoms.", "The remaining notes are on the crystal's structure and ground state.", "r²SCAN puts the magnetic metals Cr, Fe and Co too low in energy beside many of their compounds, so one that has been made can seem unstable, most of all where that element is among its competing phases.", "In an intermetallic compound, boride, carbide or silicide of a transition metal, the gap in r²SCAN can be too wide as well as too narrow."], "values": {"mean_charges_e": {"Fe": -0.51, "Zr": 1.41, "Si": -0.39}, "mean_basin_volumes_Å3": {"Fe": 12.6, "Zr": 11.7, "Si": 14.2}}, "structure": {"cell": {"a": 5.891}, "sites": [["Fe", "8c", 0.25, 0.25, 0.25], ["Zr", "4a", 0, 0, 0], ["Si", "4b", 0.5, 0.5, 0.5]], "relaxed_in": "r²SCAN", "starting_structure": "a calculated one from the Open Quantum Materials Database"}, "ground_state": {"method": "r²SCAN", "program": "our DFT code", "energy_above_hull_meV_per_atom": 257, "magnetic_order": "none"}, "run_times": {"this_property": ["Our DFT code, r²SCAN single point with Bader charges (4 atoms, 9×9×9 k-mesh): 7 s on 4 vCPUs (AMD EPYC)."]}}